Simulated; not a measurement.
{"formula": "Cu2ZnSnSeS3", "space_group": "P1", "property": "point defect", "of": {"defect": "N on Se's site"}, "method": {"name": "HSE06 supercell at one k-point, with the atoms held where r²SCAN left them after a search in PBEsol, and corrected for its size", "program": "VASP 6.6.1, with our DFT code for the band gap and the permittivities, our DFT code for the step to the valence-band top, and pydefect 0.10.1 for the correction", "known_error": "Only two deep acceptors' levels were checked, which were 0.06 and 0.13 eV deeper than measured. Any check of this hybrid's levels against measurement, here or in the notes, used r²SCAN's step from the supercell's highest filled level to the valence-band top. None was repeated with the hybrid's own step, which is used here. That step is calculated in our DFT code, and is taken to be the same in VASP."}, "notes": ["Charges from +1 to −1 were calculated, in a supercell of 48 atoms whose images lie 10.3 Å apart. There, at one mean-value k-point, away from Γ, VASP relaxed eight defect structures with PBEsol, and then, with r²SCAN, the best at each charge that the defect held. A relaxation stops, often at its first step in the second functional, once it is predicted to gain under 4 meV more in the first or 8 meV in the second, and that gain is counted. One that runs out of steps may have up to 50 meV left. The size correction (after Kumagai and Oba) uses a static permittivity of 11.3 to 12.0 by axis, from our DFT code's perturbation theory with r²SCAN. That functional gives this crystal a direct gap of only 0.37 eV, so the permittivity is a rough one, from a coarse k-mesh that avoids the points of high symmetry.", "Only the nearest neighbours are listed, so longer bonds may be left out.", "The remaining notes are on the crystal's structure and ground state.", "r²SCAN puts Cu's and Ag's filled d levels too high, so such a compound's gap is typically 0.6 to 1.1 eV too narrow, and can close."], "structure": {"cell": {"a": 5.484, "b": 5.479, "c": 6.722, "alpha": 114.16, "beta": 114.22, "gamma": 89.84}, "sites": [["Cu", "1a", 0, 0, 0], ["Cu", "1a", 0.2061, 0.736, 0.4715], ["Zn", "1a", 0.4732, 0.5179, 0.9916], ["Sn", "1a", 0.7311, 0.2601, 0.4845], ["Se", "1a", 0.5979, 0.1151, 0.7468], ["S", "1a", 0.1143, 0.6496, 0.7428], ["S", "1a", 0.3364, 0.3847, 0.2277], ["S", "1a", 0.8604, 0.8702, 0.2272]], "relaxed_in": "r²SCAN", "starting_structure": "a calculated one from the Materials Project"}, "values": {"host_band_gap_eV": 1.16, "stable_charges": [0, -1], "transition_levels": [{"charges": "0/-1", "above_valence_band_eV": 0.27, "below_conduction_band_eV": 0.89}]}, "ground_state": {"method": "r²SCAN", "program": "our DFT code", "energy_above_hull_meV_per_atom": 13, "magnetic_order": "none"}, "notes_on_the_results": {"notes": ["VASP then ran HSE06 on three of the defect's structures and on the perfect cell, with the atoms held. Those are the states that were stable in r²SCAN or might become so, and the hybrid hasn't tested any other charge. The valence-band top is the perfect cell's highest level, moved by HSE06's own step from its k-point to the true top, and the gap of 1.2 eV is HSE06's by our DFT code. These values leave out spin–orbit coupling, which hardly changes the ground state's gap. The step from the perfect cell's highest filled level to the valence-band top is 0.41 eV, by two HSE06 runs in our DFT code on r²SCAN's structures: the perfect supercell at its one k-point, and the crystal's own cell on a k-mesh. Having only one k-point shifts that level, usually downwards through the exact exchange, and counting the step from it cancels that error.", "As the Fermi level rises through the gap, the defect's charge goes from 0 to −1. (0/−1) lies 0.27 eV above the valence-band top and 0.89 eV below the conduction-band bottom. No positive state was found to be stable in the gap.", "Counting from the valence-band top, the study from r²SCAN's energies, in the same gap, has (0/−1) at 0.55 eV. Not all of that study's levels are settled.", "At a charge of −1, it has 1 Zn at 1.96 Å, 2 Cu at 1.98 Å and 1 Sn at 2.05 Å, where Se had 2 Cu at 2.44 Å, 1 Zn at 2.45 Å and 1 Sn at 2.55 Å. At a charge of 0, with one unpaired electron and 79% of the atoms' spin on two Cu and one N, it has 2 Cu at 1.97 Å, 1 Zn at 1.98 Å and 1 Sn at 2.07 Å, where Se had 2 Cu at 2.44 Å, 1 Zn at 2.45 Å and 1 Sn at 2.55 Å, and lies 0.3 Å off the site."]}, "run_times": {"this_property": ["Our DFT code, r²SCAN single point (8 atoms, 72 k-points): 13 s on 4 vCPUs (AMD EPYC).", "Our DFT code, HSE06 single point with band energies (8 atoms, 100 k-points, bands at 2 k-points): 2.4 min on 16 vCPUs (AMD EPYC).", "Our DFT code, r²SCAN single point with band energies (8 atoms, 160 k-points, bands at 4 k-points): 27 s on 4 vCPUs (AMD EPYC).", "Our DFT code, r²SCAN DFPT permittivity and Born charges with their ground state (8 atoms, 4×4×4 k-mesh): 95 s on 16 vCPUs (AMD EPYC).", "Our DFT code, r²SCAN DFPT Γ-point phonons with their ground state (8 atoms, 4×4×4 k-mesh): 40 s on 16 vCPUs (AMD EPYC).", "pydefect, finite-size charge corrections, 14 runs: 2 to 3 s each on 4 vCPUs, summing to 33 s.", "Our DFT code, HSE06 single point of the perfect supercell for the step to the valence-band top (48 atoms, 1 k-point): 43 s on 16 vCPUs (Intel Xeon).", "Our DFT code, HSE06 single point with band edges for the step to the valence-band top (8 atoms, 125 k-points): 12 s on 16 vCPUs (Intel Xeon).", "Its runs, timed or not, include those on the perfect crystal, and the semilocal search for the defect's structures."]}}